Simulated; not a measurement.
{"step": "Mo(C6H6)2(NH3)* → Mo(C6H6)(NH3)* + C6H6*", "abbreviations": {"C6H6": "benzene, C6H6"}, "face": "β-Mo₂N(001)", "about": "Part of a network of reactions for the thermal atomic layer deposition of Mo2N on itself. The slab was cut from the crystal at rev-vdW-DF2's lattice (a = 4.244, c = 7.987 Å), and is 10.3 Å thick, with its lowest 67% of atoms held and Mo and N outermost. In rev-vdW-DF2 it had the lowest surface energy of 12 endings with the film's own formula, of 8 low-index faces that aren't polar, each in its smallest cell. In rev-vdW-DF2's tests of this slab with Cl, CO and an adatom, a finer k-mesh than the energies' moved an energy of adsorption by up to 0.03 eV (1.3%), a wider cell (where the site was the same) by 0.01 eV (0.4%), and more held layers by 0.01 eV (0.6%), where the percentages are of those energies' mean size. In rev-vdW-DF2 3.5% of the bulk crystal's phonon modes are imaginary, down to 125i cm⁻¹, so it may distort, though this slab didn't. By that functional's static energies this ending would take up more N wherever the film is stable, so a lone fragment here binds to a face that would probably be partly covered. Vibrations are taken on a rigid slab, so by the reduced mass the stretch of a bond to one of its N, other than H's, can be a quarter or more too low. The film is taken to be this form of the crystal, though it may grow in another, or be amorphous.", "method": "Plane-wave PAW DFT in our DFT code. rev-vdW-DF2 made the structures and vibrations, from starts that learned potentials proposed, and r²SCAN+rVV10, optB88-vdW and RPBE are single points on those structures. optB88-vdW is close kin to rev-vdW-DF2, so their agreement shows little, and RPBE has no dispersion, so it binds large fragments too weakly. A star marks what is adsorbed. Each fragment is alone in its cell on a clean face, where a film that grows is crowded and rough. Energies are electronic, with no zero-point energy unless they say so. The slab is Mo108N54, with its lowest 108 atoms held, in a cell of 1.62 nm² by 27.5 Å, with a dipole correction. Its k-mesh is 2×2 shifted for structures and 2×2 shifted for energies, which are extrapolated from a Gaussian smearing of 0.2 eV. Each energy had a search for lower electronic states. rev-vdW-DF2's also tested for a magnet, and the other methods have spin only where it found one. Wavenumbers are with the slab held still, so by the reduced mass the stretch of a bond to one of its atoms is too low, by up to about half where that atom is much the lighter. Reactants and products are each at their lowest found, and apart, from runs that aren't among those timed here. Atoms count as bonded within 1.22 times the sum of their covalent radii plus 0.1 Å, and hollows of different stacking aren't told apart.", "search": "The learned potential PET-MAD began 32 scans, and refined the lowest, which it also tried at 24 other places. Another learned potential climbed from 32 copies of the lowest tops. DFT tried 1 of the lowest paths, and a lower one may exist. Moves between sites and conformers are taken to be faster than the step. One calculator jumped between all these structures, which is the likely cause of any warning on its trajectory's energy.", "known_errors": ["Against 15 barriers of small molecules on Ru, Rh, Ir and NiAl, derived from measurements (three are those of functionals that match molecular beams, one of them RPBE), the mean absolute error was 0.41 eV (46% of the mean size) in rev-vdW-DF2, 0.50 (55%) in r²SCAN+rVV10, 0.35 (39%) in optB88-vdW and 0.16 (18%) in RPBE. On average rev-vdW-DF2 put the 7 from the gas 0.56 eV (77%) too low, the 5 splittings on the surface 0.29 eV (31%) too low and the 3 recombinations 0.28 eV (22%) too high. In rev-vdW-DF2, 29 differences between them of over 0.2 eV (0.87 on average) were 58% off, and 86% had the right sign. So rev-vdW-DF2 missed our pass mark (0.2 eV and 25%, with differences under 50% off and 85% right in sign). RPBE met it. Trends between faces are barely tested. No measured case had a halogen, a precursor or a large ligand, or was on Mo or a silicide.", "In all 26 whole reactions that were checked against tabulated enthalpies (of metal halides, carbonyls and RuO₄), all four methods put the way from the gaseous precursor to the film too far uphill, by a mean 1.6 to 1.9 eV a molecule (47% to 57% of the mean size). Their spread doesn't show this error, and how it's shared among the steps is unknown.", "A random 162 steps were searched again on PET-MAD alone, about three times as hard and from another seed. In rev-vdW-DF2 its top was over 0.1 eV lower (about 14% of a typical barrier) in 24, and that much higher in 11. Only 10 of the lower ones were converged saddles that lead to the products, and those were at most 0.5 eV lower.", "As a test of the program alone, VASP made r²SCAN+rVV10 single points on the same structures for 1099 steps of smaller fragments without spin. Its barriers differed from our DFT code's by a mean 0.004 eV (0.6% of their mean size), and by at most 0.03."], "outcome": "The top is a saddle that was converged on DFT's forces, with a negative curvature along its mode. DFT relaxations from its two sides gave the structures before and after it. Those could stop at 0.05 eV/Å, so either may be a shelf and no true minimum.", "top_above_the_reactants_eV": {"rev-vdW-DF2": 0.69, "r²SCAN+rVV10": 0.7, "optB88-vdW": 0.64, "RPBE": 0.57, "range": "0.13 eV, 20% of their mean size (0.06 eV without RPBE)"}, "reaction_energy_eV": {"rev-vdW-DF2": -0.44, "r²SCAN+rVV10": -0.45, "optB88-vdW": -0.49, "RPBE": -0.55, "range": "0.11 eV, 23% of their mean size (0.05 eV without RPBE)", "signs": "agree"}, "rates": {"about": "By transition-state theory, at kT/h over the highest in free energy of the top and the two sides, with no tunnelling, diffusion or count of equivalent paths. Where two fragments meet, a constant is per site, and is to be multiplied by both coverages. The adsorbate's atoms vibrate harmonically on a rigid slab, with imaginary modes and those under 50 cm⁻¹ raised to that, which understates the entropy of what is loosely bound.", "°C": [200, 300, 400], "forward": {"rev-vdW-DF2_zero_point_change_to_the_top_eV": -0.04, "rev-vdW-DF2_prefactor_over_the_top_at_300_°C_per_s": "3.7e+13", "log10_rate_constant_per_s": {"rev-vdW-DF2": [6.5, 7.8, 8.7], "r²SCAN+rVV10": [6.4, 7.7, 8.7], "optB88-vdW": [7.1, 8.3, 9.1], "RPBE": [7.7, 8.8, 9.6], "range": [1.3, 1.1, 0.9], "range_without_RPBE": [0.7, 0.6, 0.4]}}, "backward": {"rev-vdW-DF2_zero_point_change_to_the_top_eV": -0.04, "rev-vdW-DF2_prefactor_over_the_top_at_300_°C_per_s": "5.3e+12", "log10_rate_constant_per_s": {"rev-vdW-DF2": [1.1, 3.1, 4.6], "r²SCAN+rVV10": [0.8, 2.9, 4.4], "optB88-vdW": [1.1, 3.1, 4.6], "RPBE": [1.2, 3.2, 4.6], "range": [0.4, 0.3, 0.2], "range_without_RPBE": [0.3, 0.2, 0.2]}}}, "in_rev-vdW-DF2": {"apart": {"Mo(C6H6)2(NH3)*": "Mo to 4 Mo and 1 N; C to 1 Mo (×8); C to 2 Mo (×2); H to 1 Mo (×2)", "Mo(C6H6)(NH3)*": "Mo to 4 Mo; C to 1 Mo (×6)", "C6H6*": "C to 1 Mo (×6)"}, "along_the_path": {"before": {"eV_against_the_top_on_the_structures_mesh": -0.66, "parting_Mo1–C2_Å": 2.48, "bonded": "Mo to 4 Mo and 1 N; C to 1 Mo (×8); C to 2 Mo (×2); H to 1 Mo (×2)"}, "top": {"eV_against_the_top_on_the_structures_mesh": 0.0, "parting_Mo1–C2_Å": 3.22, "bonded": "Mo to 4 Mo and 1 N; C to 1 Mo (×9); C to 2 Mo; H to 1 Mo"}, "after": {"eV_against_the_top_on_the_structures_mesh": -0.18, "parting_Mo1–C2_Å": 3.84, "bonded": "Mo to 3 Mo and 1 N; C to 1 Mo (×8); C to 2 Mo; H to 1 Mo"}}, "at_the_top": {"bonds_to_the_slab_Å": {"Mo1–N(s)": [1.99], "Mo1–Mo(s)": [2.52, 2.72, 2.83, 3.1], "C2–Mo(s)": [2.26], "C4–Mo(s)": [2.45], "C6–Mo(s)": [2.52], "C8–Mo(s)": [2.24], "C10–Mo(s)": [2.49], "C12–Mo(s)": [2.47], "C16–Mo(s)": [2.33], "C18–Mo(s)": [2.32, 2.32], "H19–Mo(s)": [2.01], "C20–Mo(s)": [2.29], "C22–Mo(s)": [2.55]}, "own_bonds_Å": {"C2–C4": 1.48, "C4–C6": 1.41, "C6–C8": 1.47, "C8–C10": 1.47, "C2–C12": 1.48, "C10–C12": 1.41, "Mo1–C14": 2.42, "C14–C16": 1.45, "C16–C18": 1.46, "C18–H19": 1.15, "C18–C20": 1.49, "Mo1–C22": 2.38, "C20–C22": 1.51, "Mo1–C24": 2.25, "C14–C24": 1.41, "C22–C24": 1.45, "Mo1–N26": 2.33}, "bader_charge_e": -1.23, "bader_charges_e": {"Mo1": 0.82, "C2": -0.19, "C4": -0.17, "C6": -0.15, "C8": -0.19, "C10": -0.15, "C12": -0.16, "C14": -0.13, "C16": -0.17, "C18": -0.27, "C20": -0.24, "C22": -0.22, "C24": -0.17, "N26": -1.05}, "work_function_eV": {"clean": 4.16, "with_it": 3.24}, "d_band_centre_of_the_bonded_atoms_when_clean_eV": -0.32, "largest_move_of_a_slab_atom_Å": 0.39, "wavenumbers_cm-1": "21i 59 104 106 117 125 135 141 149 168 184 225 241 261 268 288 309 330 332 333 436 441 477 513 542 548 551 564 573 585 598 676 696 712 727 751 778 794 808 815 831 840 855 870 891 898 924 935 957 982 1011 1055 1058 1103 1116 1118 1165 1171 1179 1238 1261 1286 1307 1328 1339 1350 1379 1383 1434 1439 1575 1600 2421 2696 2900 3000 3019 3027 3038 3043 3044 3061 3061 3065 3305 3411 3425", "structure_Å": "Mo1 0.00 0.00 1.57; C2 0.15 3.20 1.92; H3 0.15 2.35 2.61; C4 -1.09 4.01 2.00; H5 -1.98 3.54 2.42; C6 -1.04 5.42 1.98; H7 -1.92 5.98 2.33; C8 0.22 6.15 1.85; H9 0.25 7.14 2.34; C10 1.46 5.36 1.97; H11 2.36 5.88 2.32; C12 1.43 3.95 1.98; H13 2.30 3.42 2.38; C14 1.80 -0.02 3.19; H15 1.81 0.78 3.94; C16 2.89 -0.08 2.23; H17 3.75 0.58 2.40; C18 3.13 -1.34 1.55; H19 4.24 -1.64 1.65; C20 2.18 -2.48 1.63; H21 2.62 -3.39 2.12; C22 0.87 -2.11 2.28; H23 0.19 -2.94 2.49; C24 0.91 -1.09 3.32; H25 0.24 -1.17 4.18; N26 -1.65 0.39 3.17; H27 -2.20 1.22 2.90; H28 -1.34 0.52 4.14; H29 -2.30 -0.40 3.15; Mo(s) 0.17 2.52 -0.23; Mo(s) 0.17 -1.82 -0.16; N(s) 0.18 0.40 -0.37; Mo(s) -2.01 0.35 -0.22; Mo(s) 2.33 0.18 -0.02; Mo(s) -1.98 4.60 -0.21; Mo(s) 0.18 6.67 -0.33; Mo(s) 2.35 4.58 -0.22; Mo(s) 4.39 -1.76 -0.36; Mo(s) 2.30 -3.79 -0.23"}}, "notes": ["Whatever has over nine atoms other than H is in a wider cell than the rest. Each energy is taken against its own cell's clean slab."], "doubts": ["Some of these results are doubtful; see the notes after them."], "notes_on_the_results": {"doubts": ["Mo(C6H6)2(NH3)* has a ring that lies on the slab, and holds its Mo by only one carbon, so it's well on the way to splitting.", "Mo(C6H6)(NH3)* has a ring that lies on the slab, and holds its Mo by only one carbon, so it's well on the way to splitting."]}, "run_times": ["a search for a fragment's poses with the learned potential PET-MAD (191 atoms): 2,623 s on 16 vCPUs (Intel Xeon).", "a search for a step's saddles with the learned potential PET-MAD (191 atoms): 4,698 s on 16 vCPUs (AMD EPYC).", "rev-vdW-DF2 search for a saddle and its ends in our DFT code, with the learned potential PET-MAD choosing the steps, 2 runs (191 atoms): 4,517 to 6,497 s each on 16 vCPUs (Intel Xeon).", "rev-vdW-DF2 relaxation of a slab in our DFT code (162 atoms): 446 s on 16 vCPUs (Intel Xeon).", "rev-vdW-DF2 single point on a slab in our DFT code, with a search for lower electronic states, 3 runs (162 to 191 atoms): 73 to 999 s each on 16 vCPUs (AMD EPYC, Intel Xeon).", "r²SCAN+rVV10 single point on a slab in our DFT code, with a search for lower electronic states, 2 runs (162 to 191 atoms): 229 to 425 s each on 16 vCPUs (AMD EPYC).", "optB88-vdW single point on a slab in our DFT code, with a search for lower electronic states, 2 runs (162 to 191 atoms): 88 to 103 s each on 16 vCPUs (AMD EPYC, Intel Xeon).", "RPBE single point on a slab in our DFT code, with a search for lower electronic states, 2 runs (162 to 191 atoms): 68 s each on 16 vCPUs (AMD EPYC).", "searches for saddles and their ends with a learned potential, and not DFT (191 atoms): 45 s on one shared H100.", "rev-vdW-DF2 force constants of an adsorbate by finite differences in our DFT code, 5 runs (191 atoms): 1,212 to 5,077 s each on 16 vCPUs (AMD EPYC, Intel Xeon)."]}